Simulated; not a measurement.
{"formula": "ZrTiPd14", "space_group": "P4/mmm", "property": "orbital make-up of the electronic states", "method": {"name": "r²SCAN, with Löwdin's projections of the states", "program": "our DFT code", "known_error": "In our tests on 61 crystals, our DFT code and VASP agreed within 0.05 eV on a centre and 1 point on a share nine times in ten, but another choice of orbitals often changes a share by 10 to 60% of itself, and typically moves a centre by 0.1 eV, or by 0.3 for an early metal's d and 0.7 for a metal's p."}, "notes": ["Our DFT code projects the states on free atoms' orbitals, made orthogonal by Löwdin's method, and our own script averages over energy, so counts and shares are approximate.", "A shell's centre is the mean energy of the middle 80% of its filled states, over all its element's atoms, and its marks are the means around their 10% and 90% points. Its count includes its share of the bonds, so a formally empty shell has one too.", "Energies are from the Fermi level, and states are counted down to −12 eV, or −17 for Zr 4d and Ti 3d. A shell may have gaps between its marks, so its centre is a mean and needn't be a level. Weight in a distant band can pull a mark far out, and the centre too.", "Densities of states are of both spins, and are converged to about 5%, except beside narrow peaks and in dips. Those at the Fermi level are averaged over about 0.1 eV, so beside a steep edge they take in its tail.", "The rest of the states lies in shells that aren't named, such as most elements' outer s, or in no orbital, as between the atoms. Most metals' empty p shells aren't projected on, so their neighbours' counts and shares take in part of that weight."], "structure": {"cell": {"a": 5.57, "c": 7.841}, "sites": [["Zr", "1a", 0, 0, 0], ["Ti", "1c", 0.5, 0.5, 0], ["Pd", "1b", 0, 0, 0.5], ["Pd", "1d", 0.5, 0.5, 0.5], ["Pd", "2e", 0, 0.5, 0.5], ["Pd", "2f", 0, 0.5, 0], ["Pd", "8r", 0.2528, 0.2528, 0.2455]], "relaxed_in": "r²SCAN", "starting_structure": "a calculated one from the Alexandria database"}, "values": {"filled_shells": {"Zr 4d": {"electrons_per_atom": 2.7, "centre_eV": -3.25, "lower_mark_eV": -5.1, "upper_mark_eV": -0.9}, "Ti 3d": {"electrons_per_atom": 2.6, "centre_eV": -2.57, "lower_mark_eV": -4.8, "upper_mark_eV": -0.5}, "Pd 4d": {"electrons_per_atom": 9.3, "centre_eV": -2.71, "lower_mark_eV": -4.7, "upper_mark_eV": -0.7}}, "states_at_the_fermi_level_per_eV_per_atom": 0.86, "mean_states_per_eV_per_atom_in_ranges_from_the_fermi_level": {"−1.5 to 0 eV": 1.43, "−0.3 to 0 eV": 1.07, "0 to 0.3 eV": 0.67, "0 to 1.5 eV": 0.5}, "shares_at_the_fermi_level_percent": {"Pd 4d": 76, "Ti 3d": 5, "Zr 4d": 3, "the rest": 15}, "states_at_the_fermi_level_per_eV_per_atom_of_its_element": {"Zr 4d": 0.44, "Ti 3d": 0.72, "Pd 4d": 0.76}}, "ground_state": {"method": "r²SCAN", "program": "our DFT code", "energy_above_hull_meV_per_atom": 34, "magnetic_order": "none"}, "notes_on_the_results": {"notes": ["Within 1.5 eV of the Fermi level the density of states, per eV and atom and averaged over about 0.1 eV, is highest (1.82) at the lower end of that range. Within 1.5 eV of the Fermi level it is lowest (0.29) at +0.70 eV."]}, "run_times": {"this_property": ["Our DFT code, r²SCAN single point with density of states (16 atoms, 245 k-points, 1,296-point k-mesh for the density of states): 77 s on 16 vCPUs (Intel Xeon)."]}}